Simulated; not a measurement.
{"formula": "LiMgHf2Rh4", "space_group": "R-3m", "property": "optical response and colour of a metal", "method": {"name": "r²SCAN", "program": "dft", "known_error": "In our tests on 21 metals, its reflectance near 633 nm missed the measured one by 4 percentage points in the median, but by 19 to 28 in copper, TiN and AuAl₂, and in an earlier test by 38 in VN."}, "notes": ["The spectrum is that of independent particles, without local fields or spin–orbit coupling. The free electrons' damping isn't calculated, but taken as 0.1 eV. The transitions between bands are smeared by 0.1 eV, and their lifetimes, which would smooth peaks and dips, are left out.", "A reflectance is a flat surface's at normal incidence, and the colour is that of its mirror reflection in daylight. They and ε are means over polarisations. The film is free-standing and has that mean ε, and the sunlight is AM1.5G. The sphere is far smaller than the wavelength, and a value for a range is a mean over photon energy. The dip is the lowest clear local minimum from 390 to 750 nm, and its place is only rough.", "The lowest plasmon is taken as the first energy at which ε₁ rises through zero with an ε₂ under 2, or under 5 if that zero is sharp. The strongest peak of energy loss can lie far higher. Over 8 eV ε₁ often grazes zero, so the plasmon can be many eV wide, and another zero could have counted. Its energy hasn't been tested against measurement."], "values": {"unscreened_plasma_energy_of_free_electrons_eV": 4.75, "polarisation_of_plasmon_and_onset": "none, as they are those of the mean ε", "lowest_plasmon_eV": 10.74, "interband_onset_eV": null, "reflectance_percent": {"450 nm": 45, "550 nm": 33, "633 nm": 59, "650 nm": 62}, "permittivity_at_633_nm": {"ε1": -6.4, "ε2": 11}, "dip_in_reflectance": {"wavelength_nm": 540, "reflectance_percent": 32}, "interband_ε2": {"0.5 eV": 44, "0.75 eV": 64, "1 eV": 57, "1.25 eV": 35, "1.5 eV": 25, "2 eV": 9.9, "3 eV": 11, "5 eV": 12}, "plasmonic_quality_−ε1/ε2_at_633_nm": 0.61, "colour_CIELAB": {"L*": 72, "a*": 17, "b*": -1, "C*": 17}, "sunlight_absorbed_by_an_opaque_piece_percent": 39, "daylight_through_a_10_nm_film_percent": 43, "width_of_hyperbolic_range_eV": 0.0, "absorption_of_a_small_sphere_in_water_um2_per_um3": {"400 to 700 nm": 20, "700 to 1350 nm": 4.2}, "mean_interband_ε2_from_800_to_2500_nm": 48}, "structure": {"cell": {"a": 4.43, "c": 21.713}, "sites": [["Li", "3a", 0, 0, 0], ["Mg", "3b", 0, 0, 0.5], ["Hf", "6c", 0, 0, 0.252], ["Rh", "6c", 0, 0, 0.1247], ["Rh", "6c", 0, 0, 0.3747]], "relaxed_in": "r²SCAN", "starting_structure": "a calculated one from the Alexandria database"}, "ground_state": {"method": "r²SCAN", "program": "dft", "energy_above_hull_meV_per_atom": 0, "magnetic_order": "none"}, "notes_on_the_results": {"notes": ["The free electrons' plasma energy is 4.75 eV (4.8 across c and 4.7 along c). The mean ε₁ first rises through zero at 2.23 eV, but with an ε₂ of 7.0 that is too damped to count as a plasmon. The lowest zero that is sharp, or has little loss, is the plasmon at 10.74 eV.", "Up to 8 eV, the mean ε₂ of the transitions between bands has local peaks of 65 at 0.7 eV, 14 at 2.6 eV and 15 at 4.2 eV. It is already over 1 at 0.3 eV, the lowest energy that is looked at, so no onset is given. A clear window, in which it stays under 1 just above the plasmon, is looked for only where the plasmon lies under 5 eV.", "Between 0.5 and 5 eV, a small sphere of it in water absorbs with its most prominent peak at 2.18 eV, where its cross-section for each volume is 30 μm² per μm³ and ε is −1.8 + 7.4i. By 5 eV that cross-section has risen further, to 38. The sphere's plasmon needs ε₁ near −3.5 and a small ε₂.", "From 4.36 eV to 4.48 eV, ε₁ is negative for one polarisation and positive for another. But to count as hyperbolic it has to be larger in size than ε₂ in both, and no such range is 0.05 eV wide. Within that stretch it comes nearest at 4.45 eV, where ε is −0.12 + 12i across c and 0.12 + 12i along c."]}, "run_times": {"this_property": ["r²SCAN single point with independent-particle optics (8 atoms, 500 k-points, 135 bands, k·p interpolation between the k-points): 1.9 min on 4 vCPUs (Intel Xeon)."]}}